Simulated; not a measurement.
{"material": "amorphous Al₄₂Ti₃₀Zr₁₆La₁₂ oxide", "family": "amorphous high-κ oxides", "design": {"base": "Al", "second": "Ti", "second_percent": 30, "third": "Zr", "third_percent": 16, "fourth": "La", "fourth_percent": 12, "nitrogen": 0}, "nominal_atomic_percent": {"Al": 15.38, "La": 4.4, "O": 63.37, "Ti": 10.99, "Zr": 5.86}, "method": "One cell of this glass, which learned potentials quenched from the melt and DFT then relaxed. One cell's values scatter about the glass's. Springs kept the hot anions from pairing. So fast a quench leaves more disorder than a real glass has, and the composition may really crystallise or unmix. VASP then calculated the cells in r²SCAN+rVV10 at one k-point, without spin. A cell counts as relaxed if no force is over 0.15 eV/Å. A learned potential proposes how the ions follow a strain or a field, and directions in which it slides are pinned. That can leave one cell's modulus a fifth too high. The moduli are Voigt's averages, an upper bound. Neighbours are counted within 1.32 times the cation's usual distance to its three nearest anions, and their means are over the cations. The mean bond length averages each kind of bond's median. The formation energy is from the elements' crystals and molecules, whose runs had their own cutoff and k-meshes, with no correction. The electrons' responses are plain r²SCAN's. The spectrum is of independent electrons on a finer mesh, with the empty bands raised by HSE06's shift. Tauc's line is fitted where α is 30,000 to 200,000 per cm, and no gap is given where it ends well below the cells' lowest transitions. The index is at 633 nm, from ε∞ in a finite field, with that spectrum's dispersion.", "check_against_measurements": {"summary": "Against measurements on dense films and bulk glasses of oxides and oxynitrides, this method's mean error, and its root-mean-square error in a change, were: density 1% low and 5% (45 cases); Young's modulus 18% low and 21% (29 cases); index 1% high and 3% (34 cases); dielectric constant κ 3% low and 37% (76 cases); Tauc gap 13% low and 23% (31 cases, and 1 with no value). Over amorphous materials of all sorts, they were 1% high and 2% for 50 bond lengths, and 1% high and 13% for 53 coordination numbers. No formation energy or thermal conductivity was compared.", "properties": {"density": {"bar": "met", "least_change_taken_as_resolved": "12%"}, "Young's modulus": {"bar": "missed, with an error in a change of 21% (23% among films), against a bar of 11% and 64% for predicting no change", "least_change_taken_as_resolved": "26%"}, "refractive index": {"bar": "missed, with an error in a change of 4.1% among films, against a bar of 3.5% and 19% for predicting no change", "least_change_taken_as_resolved": "7%"}, "dielectric constant κ": {"bar": "missed, with an error in a change of 37% (45% among films), against a bar of 15% and 90% for predicting no change", "least_change_taken_as_resolved": "57%"}, "Tauc gap": {"bar": "missed, with an error in a change of 23%, against a bar of 9% and 39% for predicting no change", "least_change_taken_as_resolved": "26%"}, "mean bond length": {"bar": "missed, with an error in a change of 2.7% among films, against a bar of 2% and 22% for predicting no change", "least_change_taken_as_resolved": "4%"}, "mean coordination number": {"bar": "missed, with an error in a change of 13% (15% among films), against a bar of 10% and 69% for predicting no change", "least_change_taken_as_resolved": "17%"}}}, "atoms_in_the_cell": {"Al": 16, "La": 4, "O": 64, "Ti": 11, "Zr": 6}, "density_g_per_cm3": 4.278, "youngs_modulus_gpa": 132.938, "mean_coordination": 5.703, "mean_bond_length_angstrom": 2.043, "formation_energy_ev_per_atom": -3.391, "static_dielectric_constant": 16.613, "refractive_index": 2.027, "tauc_gap_ev": 4.282, "bulk_modulus_gpa": 113.846, "shear_modulus_gpa": 50.919, "electronic_dielectric_constant": 3.962, "hse06_gap_between_levels_at_gamma_ev": 3.928, "failures": [], "structure_from_the_learned_potential": {"cubic_cell_side_angstrom": 10.632, "positions_angstrom": {"Al": [[9.816, 4.28, 9.949], [9.54, 8.711, 4.903], [2.911, 9.215, 5.227], [6.366, 7.312, 2.592], [8.974, 6.295, 7.407], [4.678, 6.274, 0.634], [8.053, 1.848, 9.685], [3.691, 0.251, 0.403], [0.77, 3.393, 2.681], [6.496, 10.274, 10.12], [3.323, 3.647, 0.929], [4.868, 6.93, 5.091], [8.066, 5.92, 4.661], [4.907, 0.044, 7.397], [4.839, 9.488, 2.398], [6.655, 10.21, 4.469]], "La": [[1.086, 1.715, 10.05], [8.162, 9.485, 7.586], [6.511, 2.601, 6.552], [8.646, 9.824, 1.763]], "O": [[4.19, 8.398, 4.348], [8.714, 5.006, 0.718], [0.138, 5.542, 7.037], [6.507, 6.675, 4.337], [9.507, 2.612, 10.404], [7.933, 7.234, 1.746], [0.723, 5.244, 10.138], [5.436, 4.467, 8.001], [9.329, 7.085, 4.024], [8.947, 2.52, 5.187], [10.153, 10.178, 6.023], [10.421, 0.151, 8.65], [2.314, 4.017, 6.69], [5.26, 10.242, 0.747], [0.345, 3.478, 8.532], [2.089, 0.155, 4.844], [9.691, 7.713, 6.517], [10.008, 2.26, 2.743], [7.862, 9.129, 5.273], [4.815, 1.741, 8.066], [10.337, 7.283, 1.127], [3.963, 3.173, 2.616], [8.547, 4.784, 3.399], [1.54, 2.524, 4.079], [3.586, 9.598, 6.842], [4.846, 7.766, 1.672], [4.397, 6.939, 9.544], [7.439, 7.13, 8.028], [1.698, 2.996, 1.276], [2.925, 3.882, 9.336], [9.825, 8.036, 9.19], [6.49, 6.065, 10.266], [6.67, 3.048, 9.855], [8.328, 5.138, 6.199], [1.627, 7.973, 5.375], [6.176, 0.199, 6.176], [0.413, 1.868, 6.282], [6.418, 3.534, 4.461], [1.333, 8.912, 7.912], [8.469, 2.683, 7.921], [7.696, 0.736, 0.449], [6.655, 3.147, 1.913], [3.016, 5.564, 1.18], [0.483, 5.145, 2.399], [0.11, 10.189, 0.503], [6.534, 9.071, 2.989], [10.172, 9.815, 3.6], [2.309, 6.589, 7.925], [7.808, 0.744, 3.668], [1.921, 7.767, 10.386], [2.237, 1.25, 7.683], [3.773, 1.981, 0.046], [4.222, 5.399, 4.477], [7.202, 0.592, 8.714], [4.953, 7.034, 6.86], [8.945, 5.375, 8.905], [5.82, 5.559, 2.066], [2.619, 10.13, 9.839], [4.84, 4.355, 0.192], [3.983, 2.124, 5.385], [3.174, 10.522, 2.07], [7.546, 8.854, 10.238], [5.069, 0.237, 3.7], [5.195, 9.617, 8.804]], "Ti": [[9.475, 6.11, 2.367], [6.79, 4.318, 0.58], [0.554, 9.045, 9.885], [0.844, 0.06, 7.245], [5.722, 6.278, 8.313], [2.355, 2.335, 6.151], [4.744, 3.133, 9.249], [1.759, 4.794, 8.265], [0.936, 7.316, 6.846], [5.169, 4.371, 3.409], [1.354, 6.313, 0.769]], "Zr": [[8.326, 7.004, 10.272], [3.361, 8.495, 8.715], [3.429, 1.349, 3.541], [8.033, 2.689, 3.273], [9.785, 3.515, 6.8], [10.496, 1.013, 4.432]]}}, "structure_relaxed_by_dft": {"cubic_cell_side_angstrom": 10.619, "positions_angstrom": {"Al": [[9.812, 4.274, 9.946], [9.521, 8.692, 4.905], [2.91, 9.219, 5.212], [6.36, 7.298, 2.588], [8.973, 6.287, 7.411], [4.684, 6.262, 0.627], [8.045, 1.843, 9.665], [3.694, 0.247, 0.401], [0.772, 3.398, 2.68], [6.488, 10.255, 10.106], [3.323, 3.644, 0.929], [4.847, 6.937, 5.091], [8.045, 5.911, 4.664], [4.917, 0.051, 7.392], [4.825, 9.471, 2.406], [6.65, 10.201, 4.466]], "La": [[1.083, 1.696, 10.04], [8.161, 9.479, 7.576], [6.521, 2.613, 6.556], [8.644, 9.804, 1.764]], "O": [[4.182, 8.398, 4.326], [8.717, 4.994, 0.725], [0.131, 5.539, 7.053], [6.478, 6.653, 4.333], [9.494, 2.606, 10.397], [7.926, 7.222, 1.742], [0.733, 5.242, 10.126], [5.426, 4.476, 7.993], [9.306, 7.071, 4.027], [8.928, 2.528, 5.193], [10.116, 10.185, 6.022], [10.41, 0.129, 8.651], [2.292, 4.022, 6.688], [5.258, 10.224, 0.751], [0.341, 3.47, 8.537], [2.084, 0.16, 4.829], [9.687, 7.699, 6.502], [9.996, 2.272, 2.747], [7.837, 9.099, 5.272], [4.795, 1.746, 8.044], [10.326, 7.268, 1.116], [3.969, 3.18, 2.61], [8.523, 4.785, 3.391], [1.543, 2.538, 4.074], [3.586, 9.61, 6.823], [4.844, 7.75, 1.671], [4.393, 6.927, 9.531], [7.434, 7.12, 8.014], [1.701, 2.985, 1.279], [2.929, 3.884, 9.332], [9.835, 7.988, 9.146], [6.482, 6.055, 10.257], [6.669, 3.046, 9.825], [8.316, 5.129, 6.2], [1.632, 7.974, 5.366], [6.172, 0.213, 6.159], [0.415, 1.864, 6.271], [6.394, 3.538, 4.449], [1.341, 8.901, 7.893], [8.474, 2.659, 7.918], [7.692, 0.727, 0.439], [6.67, 3.113, 1.884], [3.024, 5.547, 1.167], [0.49, 5.143, 2.395], [0.097, 10.153, 0.502], [6.528, 9.056, 2.99], [10.171, 9.789, 3.609], [2.306, 6.584, 7.914], [7.825, 0.734, 3.671], [1.92, 7.748, 10.359], [2.211, 1.259, 7.684], [3.782, 1.978, 0.049], [4.174, 5.416, 4.48], [7.171, 0.595, 8.69], [4.931, 7.049, 6.857], [8.923, 5.354, 8.901], [5.822, 5.541, 2.069], [2.614, 10.116, 9.831], [4.846, 4.338, 0.192], [3.971, 2.13, 5.37], [3.161, 10.505, 2.062], [7.543, 8.837, 10.205], [5.059, 0.242, 3.699], [5.185, 9.602, 8.796]], "Ti": [[9.458, 6.099, 2.366], [6.792, 4.301, 0.573], [0.553, 9.021, 9.862], [0.845, 0.066, 7.235], [5.72, 6.28, 8.303], [2.35, 2.348, 6.135], [4.729, 3.135, 9.233], [1.75, 4.795, 8.273], [0.944, 7.307, 6.836], [5.138, 4.39, 3.422], [1.361, 6.313, 0.781]], "Zr": [[8.325, 6.992, 10.255], [3.362, 8.482, 8.697], [3.416, 1.35, 3.521], [8.017, 2.687, 3.277], [9.785, 3.515, 6.802], [10.469, 1.009, 4.427]]}}, "run_times": ["melt and quench on the learned potential PET-MAD-S 1.6 (with VASP's single points, to correct its pressure), 6 runs (101 atoms): 3,933 to 9,140 s each on 4 vCPUs (AMD EPYC, Intel Xeon).", "r²SCAN+rVV10 relaxation in VASP, 6 runs (101 atoms): 418 to 1,903 s each on 16 vCPUs (AMD EPYC).", "r²SCAN response to a field in VASP, 4 runs (101 atoms): 1,304 to 2,417 s each on 16 vCPUs (AMD EPYC, Intel Xeon).", "r²SCAN+rVV10 force constants in VASP, 4 runs (101 atoms): 579 to 918 s each on 16 vCPUs (AMD EPYC, Intel Xeon).", "r²SCAN+rVV10 elastic constants in VASP, 6 runs (101 atoms): 1,192 to 2,302 s each on 16 vCPUs (AMD EPYC, Intel Xeon).", "HSE06 levels in VASP, 4 runs (101 atoms): 218 to 515 s each on 16 vCPUs (AMD EPYC, Intel Xeon).", "r²SCAN optical spectrum in VASP, 4 runs (101 atoms): 764 to 1,178 s each on 16 vCPUs (AMD EPYC, Intel Xeon)."]}